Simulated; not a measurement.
{"guest": "Br", "face": "W(110)", "about": "Br in place of W, from the face inwards. That bears on whether it gathers at the face of a growing film of W, or is buried in it.", "method": "Plane-wave PAW DFT in VASP 6.6.1, with its usual datasets at 450 eV. rev-vdW-DF2 made the structures, from the proposals of the learned potential PET-MAD. RPBE, BEEF-vdW and r²SCAN+rVV10 are single points on those, with all lengths scaled to each one's own lattice. The face is an ideal one, in a small cell with no other defect, and energies are electronic unless they say otherwise. The slab is W48, 11.1 Å thick with its lowest 16 atoms held, in a cell of 0.57 nm² by 24.7 Å. Its k-mesh is 3×3 for structures and 5×5 for energies, which are extrapolated from a Gaussian smearing of 0.2 eV, and have a dipole correction. The slab's runs have no spin, and each state was tested for a magnet from one start in rev-vdW-DF2. Against rev-vdW-DF2's, lengths are +0.8% in RPBE, +0.5% in BEEF-vdW, -0.1% in r²SCAN+rVV10. The guest is counted from HBr less ½ H2, in the gas, and the atom that it replaces from solid W.", "search": "One W atom was replaced in each of 3 of its planes. At each site, PET-MAD relaxed 32 starts up to 1.5 Å off the site, and DFT the lowest one or two that stayed within 2.4 Å of it and left the other atoms on theirs. Any structure in which whole planes of the film had slid was set aside, even if lower, since these values are for the unfaulted film. The guest may be lower between the atoms, on top of the face, or where a neighbour has filled the site, none of which is sought here, and nor is any barrier.", "known_errors": ["Our check against measurements, mostly quoted ones, had only lone atoms in pure metals, with no halogen and only two on a lattice site. It added the interstitials' zero-point energies. For the deepest H's energy against the enthalpy of solution in the bulk, in 14 cases (H), rev-vdW-DF2 was off by a mean 0.11 eV (24% of their mean size), and by 21% in the changes between them, which met our mark. The first figure is 42% in RPBE, 52% in BEEF-vdW and 23% in r²SCAN+rVV10. For the face's state against the deepest, beside the enthalpy of segregation, in 15 cases (C, S, Si and H), rev-vdW-DF2 was off by a mean 0.29 eV (23% of their mean size), and by 56% in the changes between them, which missed our mark. The first figure is 25% in RPBE, 25% in BEEF-vdW and 30% in r²SCAN+rVV10. Those on a lattice site were off by 0.70 eV (50%) and 0.75 eV (79%), against measurements that we had marked beforehand as weak.", "In random samples, the differences between a case's states and tops moved by a mean 0.01 eV (1% of their mean size) and at most 0.10 eV, in 174 cases, with two more k-points each way in rev-vdW-DF2. Lone atoms' formation energies then moved by a mean 0.01 eV (1% of their mean size) and at most 0.14 eV, in 171 cases. The Bader charges' grid wasn't tested.", "Our DFT code, a second code with its own datasets, differed on the energies between states and tops by a mean 0.02 eV (1% of their mean size) and at most 0.14 eV, in 122 cases, and in r²SCAN+rVV10 by a mean 0.02 eV (1% of their mean size) and at most 0.15 eV, in 122 cases. It didn't repeat the formation energies.", "On lattice sites, a larger slab moved those differences in rev-vdW-DF2 by a mean 0.11 eV (13% of their mean size) and at most 0.53 eV, in 18 cases, and the formation energies by a mean 0.09 eV (5% of their mean size) and at most 0.59 eV, in 20 cases.", "Between the atoms, a larger slab moved those differences in rev-vdW-DF2 by a mean 0.08 eV (4% of their mean size) and at most 0.37 eV, in 9 cases, and the formation energies by a mean 0.05 eV (4% of their mean size) and at most 0.20 eV, in 9 cases.", "With three times the starts, on the same potential, 1 of 119 states and 1 of 15 tops were new or over 0.05 eV lower."], "sites": [{"site_under_the_outermost_atoms_Å": 0.0, "the_guest_lies": "beside or over the vacancy, rather than in it", "formation_energy_eV": {"rev-vdW-DF2": -0.92, "RPBE": -0.4, "BEEF-vdW": -0.73, "r²SCAN+rVV10": -0.9, "range": "0.52 eV, 71% of their mean size", "signs": "agree"}, "energy_over_that_at_4.4_Å_eV": {"rev-vdW-DF2": -5.62, "RPBE": -5.91, "BEEF-vdW": -5.98, "r²SCAN+rVV10": -6.37, "range": "0.75 eV, 13% of their mean size", "signs": "agree"}, "in_rev-vdW-DF2": {"move_off_the_site_Å": 2.06, "height_over_the_clean_face's_outermost_atoms_Å": 1.65, "nearest_neighbours_Å": {"W": [2.61, 2.83, 2.84]}, "bader_charge_e": -0.52, "largest_move_of_a_film_atom_Å": 0.09, "it_and_its_neighbours_Å": "Br 0.00 0.00 1.65; W -1.64 1.16 -0.01; W -1.56 -1.67 -0.02; W 1.06 2.03 -0.02"}}, {"site_under_the_outermost_atoms_Å": 2.2, "the_guest_lies": "in the site", "formation_energy_eV": {"rev-vdW-DF2": 4.71, "RPBE": 5.48, "BEEF-vdW": 5.22, "r²SCAN+rVV10": 5.43, "range": "0.77 eV, 15% of their mean size", "signs": "agree"}, "energy_over_that_at_4.4_Å_eV": {"rev-vdW-DF2": 0.01, "RPBE": -0.02, "BEEF-vdW": -0.03, "r²SCAN+rVV10": -0.04, "range": "0.05 eV, of values near zero", "signs": "too near zero to tell"}, "in_rev-vdW-DF2": {"move_off_the_site_Å": 0.31, "height_over_the_clean_face's_outermost_atoms_Å": -1.85, "nearest_neighbours_Å": {"W": [2.53, 2.53, 2.77, 2.77, 2.77, 2.77, 3.01, 3.01, 3.04, 3.04]}, "bader_charge_e": -0.56, "largest_move_of_a_film_atom_Å": 0.12, "it_and_its_neighbours_Å": "Br 0.00 0.00 -1.85; W 1.40 -0.99 0.01; W -1.40 0.99 0.01; W 0.01 2.75 -2.16; W 2.59 0.93 -2.16; W -2.59 -0.93 -2.16; W -0.01 -2.75 -2.16; W 1.35 1.91 0.04; W -1.35 -1.91 0.03; W -1.31 0.93 -4.44; W 1.31 -0.93 -4.44"}}, {"site_under_the_outermost_atoms_Å": 4.4, "the_guest_lies": "in the site", "formation_energy_eV": {"rev-vdW-DF2": 4.7, "RPBE": 5.5, "BEEF-vdW": 5.25, "r²SCAN+rVV10": 5.47, "range": "0.80 eV, 15% of their mean size", "signs": "agree"}, "in_rev-vdW-DF2": {"move_off_the_site_Å": 0.21, "height_over_the_clean_face's_outermost_atoms_Å": -4.63, "nearest_neighbours_Å": {"W": [2.58, 2.58, 2.75, 2.75, 2.77, 2.77, 2.97, 2.97, 3.07, 3.09]}, "bader_charge_e": -0.57, "largest_move_of_a_film_atom_Å": 0.07, "it_and_its_neighbours_Å": "Br 0.00 0.00 -4.63; W 1.31 -0.91 -6.66; W -1.29 0.93 -6.66; W -0.01 -2.74 -4.41; W -2.58 -0.92 -4.41; W 2.60 0.94 -4.41; W 0.02 2.76 -4.41; W 1.32 -0.92 -2.14; W -1.31 0.94 -2.14; W -1.32 -1.86 -6.68; W 1.33 1.89 -6.68"}}], "run_times": ["rev-vdW-DF2 single points on a crystal at several volumes in VASP (1 atoms): 403 s on 16 vCPUs (AMD EPYC).", "RPBE single points on a crystal at several volumes in VASP (1 atoms): 21 s on 16 vCPUs (AMD EPYC).", "BEEF-vdW single points on a crystal at several volumes in VASP (1 atoms): 228 s on 16 vCPUs (Intel Xeon).", "r²SCAN+rVV10 single points on a crystal at several volumes in VASP (1 atoms): 94 s on 16 vCPUs (AMD EPYC).", "a search with the learned potential PET-MAD, 4 runs (48 atoms): 34 to 56 s each on 16 vCPUs (AMD EPYC, Intel Xeon).", "rev-vdW-DF2 relaxation of a slab in VASP, with the learned potential PET-MAD choosing the steps, 7 runs (48 atoms): 581 to 1,123 s each on 16 vCPUs (AMD EPYC, Intel Xeon).", "rev-vdW-DF2 single point on a slab in VASP, with Bader's charges by critic2, 4 runs (48 atoms): 581 to 1,126 s each on 16 vCPUs (AMD EPYC, Intel Xeon).", "RPBE, BEEF-vdW and r²SCAN+rVV10 single points on a slab in VASP, 4 runs (48 atoms): 2,260 to 5,033 s each on 16 vCPUs (AMD EPYC, Intel Xeon).", "rev-vdW-DF2 test for spin in VASP, 4 runs (48 atoms): 1,117 to 1,885 s each on 16 vCPUs (AMD EPYC, Intel Xeon).", "rev-vdW-DF2 relaxation of a molecule, and its single points in four functionals, in VASP, 2 runs (2 atoms): 132 to 145 s each on 16 vCPUs (AMD EPYC)."]}